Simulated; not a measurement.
{"material": "amorphous Fe₇₆B₁₆Zr₈", "nominal_atomic_percent": {"B": 16.0, "Fe": 76.0, "Zr": 8.0}, "how_its_cells_were_made": "The learned potential PET-OMat-S 1.0 cooled 4 melts of about 100 atoms (starting temperature 2800 to 3500 K) at 78 to 97 K/ps, with its pressure corrected to DFT's, to 45% of their starting temperature, and then to 300 K in a few ps. VASP, in r²SCAN at one k-point, with collinear spin from a ferromagnetic start, then relaxed each glass's atoms and volume at 0 K. So fast a quench leaves more disorder than a real glass has, and the composition may really crystallise or unmix.", "cell": "Number 3 of 4. One cell's values scatter about the glass's.", "atoms_in_the_cell": {"B": 16, "Fe": 76, "Zr": 8}, "structure": {"method": "A learned potential's quench, relaxed in r²SCAN by VASP.", "cubic_cell_side_angstrom": 10.52, "positions_angstrom": {"B": [[1.1, 8.67, 1.54], [3.13, 8.31, 4.57], [4.12, 9.14, 7.6], [3.64, 10.48, 1.85], [4.86, 0.72, 4.68], [0.19, 2.6, 6.31], [7.65, 7.36, 0.19], [7.64, 3.85, 8.34], [3.9, 2.97, 2.41], [2.26, 1.18, 9.68], [10.06, 9.89, 6.29], [3.19, 8.36, 6.32], [4.09, 7.33, 2.23], [8.89, 0.85, 2.7], [10.43, 6.02, 2.09], [5.35, 1.11, 9.45]], "Fe": [[5.97, 7.54, 1.75], [4.34, 5.21, 2.51], [1.88, 4.88, 9.27], [7.39, 4.05, 5.06], [6.19, 9.91, 8.54], [0.1, 0.89, 9.8], [0.17, 6.47, 6.03], [0.98, 2.94, 4.39], [4.58, 5.16, 9.14], [9.89, 2.22, 1.28], [2.93, 4.24, 4.08], [7.14, 1.54, 8.3], [0.97, 0.68, 5.36], [1.01, 9.12, 10.01], [7.2, 10.51, 3.58], [6.67, 5.27, 3.16], [8.85, 8.16, 5.81], [8.96, 2.73, 9.52], [3.52, 4.69, 7.24], [8.03, 5.54, 9.58], [1.78, 0.42, 1.07], [3.17, 8.66, 0.95], [3.76, 10.18, 9.51], [4.81, 6.99, 4.13], [6.05, 3.27, 9.74], [7.98, 3.93, 1.0], [9.56, 9.86, 4.15], [1.39, 4.5, 6.43], [3.05, 1.25, 3.47], [7.81, 9.04, 1.53], [8.01, 10.42, 6.61], [10.0, 10.05, 1.44], [3.23, 10.2, 5.35], [8.92, 6.1, 4.19], [3.72, 2.52, 8.79], [1.36, 2.9, 10.38], [6.62, 1.55, 5.45], [4.54, 9.26, 3.22], [3.98, 1.61, 0.58], [8.42, 2.81, 6.8], [5.17, 2.96, 4.09], [4.77, 6.94, 6.88], [1.07, 8.56, 5.39], [7.47, 7.7, 7.71], [9.72, 7.72, 0.65], [10.17, 4.92, 0.24], [1.88, 2.77, 2.11], [6.82, 6.54, 5.51], [5.02, 4.92, 5.36], [6.37, 5.33, 7.65], [9.87, 1.13, 7.47], [8.56, 5.6, 6.88], [8.34, 6.24, 1.77], [1.33, 6.89, 0.4], [7.38, 7.95, 3.65], [9.21, 1.77, 4.78], [5.44, 9.9, 0.74], [5.72, 3.13, 7.13], [6.04, 5.45, 0.57], [1.38, 2.41, 8.07], [0.88, 5.51, 3.98], [2.73, 6.4, 5.46], [5.33, 1.08, 2.61], [2.22, 7.2, 2.9], [7.59, 2.54, 3.09], [10.17, 4.1, 8.06], [9.58, 4.09, 2.87], [3.69, 3.94, 0.46], [5.77, 3.28, 1.67], [10.24, 7.89, 3.1], [3.59, 6.33, 0.49], [1.79, 9.62, 3.25], [0.41, 1.12, 3.07], [4.84, 0.69, 7.22], [9.78, 4.19, 5.38], [1.71, 4.98, 1.63]], "Zr": [[8.8, 9.62, 9.19], [1.79, 10.19, 7.68], [7.35, 1.17, 0.65], [5.82, 9.1, 5.73], [5.52, 7.7, 9.52], [2.66, 7.28, 8.45], [10.2, 6.97, 8.57], [3.21, 2.32, 6.01]]}}, "density": {"method": "The volume that VASP's r²SCAN gave after the learned potential's quench.", "known_error": "Against 31 measured amorphous metals it was 3% high on average, and its root-mean-square error in a change was 9%.", "g_per_cm3": 7.34}}